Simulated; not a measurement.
{"formula": "Na4Tl3AgO8", "space_group": "C2/m", "property": "effective masses", "method": {"name": "r²SCAN without spin–orbit coupling or phonons, as the bare bands' conductivity masses, averaged over each edge's carriers at 300 K", "program": "The DFT code and BoltzTraP2 26.3.1", "known_error": "We have no test on the edges of a gap that may lie between d levels, whose masses depend strongly on the functional."}, "notes": ["A carrier's mass is the harmonic mean over directions.", "The distance to the next band is the least at one k-point, among the states within 0.1 eV of the edge.", "Spin–orbit coupling on its heavy atoms can change the masses markedly.", "Values are capped at 50 mₑ. A heavier mass is only rough, and the interpolation's noise can make it far too light.", "The calculated cell is nearly 4 copies of a smaller one. That folds the bands, so the next band can be the same one, brought from another wavevector.", "The remaining notes are on the crystal's structure and ground state.", "In our tests on oxides and fluorides of Cu or Ag that is beyond divalent, the gap in r²SCAN was typically 45 to 65% narrower than HSE06's, which may itself be too wide."], "caution": "Some of these results are doubtful; see the notes after them.", "values": {"electron_mass_mₑ": 2.0, "electron_masses_by_direction_mₑ": {"along b": 1.1, "at 2° from c": 1.9, "at 2° from the normal to the bc plane": 13}, "electron_density_of_states_mass_mₑ": 3.4, "effective_density_of_conduction_states_at_300_K_per_cm3": 1.6e+20, "distance_to_the_next_conduction_band_eV": 1.77, "hole_mass_mₑ": 2.4, "hole_masses_by_direction_mₑ": {"along b": 0.86, "at 26° from the normal to the ab plane": 11, "at 7° from [10−1]": "over 50"}, "hole_density_of_states_mass_mₑ": 10, "effective_density_of_valence_states_at_300_K_per_cm3": 7.9e+20, "distance_to_the_next_valence_band_eV": 0.0}, "structure": {"cell": {"a": 11.907, "b": 6.516, "c": 6.558, "beta": 122.93}, "sites": [["Na", "2a", 0, 0, 0], ["Na", "2b", 0, 0.5, 0], ["Na", "4f", 0.25, 0.25, 0.5], ["Tl", "2c", 0, 0, 0.5], ["Tl", "4e", 0.25, 0.25, 0], ["Ag", "2d", 0, 0.5, 0.5], ["O", "4i", 0.2248, 0, 0.1976], ["O", "4i", 0.2339, 0, 0.7409], ["O", "8j", 0.0067, 0.2755, 0.7237]], "relaxed_in": "r²SCAN", "starting_structure": "a calculated one from the Alexandria database"}, "ground_state": {"method": "r²SCAN", "program": "dft", "energy_above_hull_meV_per_atom": 28, "magnetic_order": "none"}, "notes_on_the_results": {"notes": ["Holes: 0.86 mₑ along b, 11.2 at 26° from the normal to the ab plane and 82 at 7° from [10−1], with a harmonic mean of 2.37. Their density-of-states mass, with all bands and valleys, is 9.99 mₑ. At the edge's own wavevector, the next band lies 0.35 eV lower. Among the states within 0.1 eV of the edge, that vertical distance falls to zero.", "The gap of these bands, 1.15 eV, is well under HSE06's with spin–orbit coupling, 2.04, so their edges may be other states than the real ones, or have other shapes."]}, "run_times": {"this_property": ["r²SCAN single point with band energies, 6 runs (16 atoms, 48 k-points): from 8 s (bands at 72 k-points) to 34 s (bands at 320 k-points) on 16 vCPUs (Intel Xeon), summing to 1.9 min.", "r²SCAN single point with band energies (16 atoms, 48 k-points, bands at 1 k-point): 10 s on 4 vCPUs (Intel Xeon).", "BoltzTraP2, band interpolation and Boltzmann transport (16 atoms, 8 bands, 638 irreducible k-points): 40 s on 4 vCPUs (Intel Xeon).", "Together these used 34 vCPU-minutes."]}}